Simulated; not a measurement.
{"material": "Sn(100) on Nb₂O₅(110) (B-type pentoxide structure)", "family": "metal films on oxides and halides", "design": {"metal": "Sn(100)", "substrate": "Nb2O5(110)"}, "interface": "Sn(100) on Nb₂O₅(110) (B-type pentoxide structure)", "metal_structure": "β-tin", "model": "A clean film on a clean face, at 0 K. It is strained to a common cell with at least six of its atoms to a layer, and never to a smaller one or a multiple of that, even where the two lattices match, so it usually meets the face at many different sites. The work of adhesion is the work to part them, or twice the metal's surface energy if that is less. The contact angle follows from it by the Young–Dupré equation.", "method": "r²SCAN+rVV10 with PAW at 450 eV, in the DFT code. The learned potential PET-MAD searched for the face's reconstruction and the film's placing, and DFT relaxed the lowest that it found, with the ceramic's lower half held and the film's outer layers rigid. There is no dipole correction. Each material's crystal and surface energy, and an insulator's band edges, were calculated once beforehand, and aren't among this design's timed runs.", "check_against_measurements": {"summary": "The work of adhesion was compared with published wetting, mostly read at second hand (Harding 1970, Ogino 1973, Li 1992, Gladkikh 2015, and others). Nearly all is of liquid drops, whose works were divided by 0.78, the median ratio of the liquids' measured tensions to the calculated surface energies. On 46 pairs, changes were 0.73 J/m² off, against 0.84 for predicting none, but changes of substrate alone were no better than predicting none, and Fe, Co and Ni on silica came out about 1 J/m² too low. So the least change is supported only for a change of metal. A single contact angle, fitted to all pairs, does better, at 0.60. Pairs that reacted in the laboratory were left out, though some are allowed here, such as Ti on MgO. The angle was not scored, and the height and the barrier are unchecked. Three pairs that were found later, on Y₂O₃ and BaTiO₃, were missed by 0.4 to 0.6 J/m², and leave those figures nearly as they are. Only 16 of the listed crystals were compared, so the rest are unchecked, as are films of Sb, Bi and compounds.", "properties": {"work of adhesion": {"bar": "missed, with an error in a change of 0.73 J/m² where at most 0.45 was allowed, and 73% of signs right where 80% were needed", "least_change_taken_as_resolved": "0.8 J/m²"}}, "failed": {"a work of adhesion's change between two substrates": "an error in a change of 0.68 J/m², against a bar of 0.45 and 0.60 for predicting no change"}}, "warnings": ["There is no Hubbard U, and no spin unless the metal is a magnet, so electrons that pass to the oxide's cations are poorly described."], "work_of_adhesion_J_per_m2": 0.58, "work_to_part_J_per_m2": 0.58, "work_to_part_before_sides_relax_J_per_m2": 0.78, "work_to_part_by_PET_MAD_J_per_m2": 0.31, "given_back_as_sides_relax_J_per_m2": {"film": 0.04, "ceramic": 0.16}, "contact_angle_degrees": 92, "metal_surface_energy_J_per_m2": 0.59, "ceramic_surface_energy_mean_of_both_faces_J_per_m2": 1.24, "first_layer_above_highest_ceramic_atom_angstrom": 2.35, "first_layer_to_nearest_ceramic_atom": {"Sn–O": {"least_angstrom": 2.36, "mean_angstrom": 3.06, "film_atoms": 12, "film_atoms_near_the_least": 4, "near_means_within_angstrom": 0.35}, "Sn–Nb": {"least_angstrom": 2.96, "mean_angstrom": 3.68, "film_atoms": 12, "film_atoms_near_the_least": 2, "near_means_within_angstrom": 0.35}}, "in_the_top_angstrom_of_a_cell_of_the_bare_face": "2 O and 1 Nb", "area_angstrom2": 110.4, "film_principal_strains": [0.0289, -0.0341], "angle_as_laid_between_film_shortest_in_plane_bond_and_face_shortest_repeat_degrees": 33.6, "k_mesh": [4, 2, 1], "electron_barrier_with_HSE06_edges_eV": 1.0, "ceramic_HSE06_gap_on_its_mesh_eV": 4.18, "barrier_range_over_the_middle_atoms_eV": 0.67, "barrier_definition": "The bulk's HSE06 conduction edge, lined up on the electrostatic potential at the slab's middle atoms, less the slab's r²SCAN+rVV10 Fermi level. The range is the span of those atoms' line-ups. That span is between single sites of a thin, relaxed slab, and isn't the mean's error. In 173 test designs the innermost atoms alone moved the mean by at most about 0.25 eV.", "bulk_HSE06_and_r2SCAN_edges_seconds_on_16_CPUs": 34, "crystals": ["Nb₂O₅ is indexed in C2/c, with a = 12.775 Å, b = 4.868 Å, c = 5.549 Å, β = 105.1°, as DFT relaxed it. It started from the Crystallography Open Database's entry 1528678, which PET-MAD relaxed first."], "structure_relaxed_by_PET_MAD": {"cell_angstrom": [[-1.66, 6.631, 0.0], [-14.986, -6.631, 0.0], [0.0, 0.0, 30.636]], "elements": ["O", "O", "O", "Nb", "Nb", "Nb", "O", "O", "O", "O", "O", "O", "O", "O", "O", "Nb", "Nb", "Nb", "O", "O", "O", "O", "O", "O", "Nb", "Nb", "Nb", "O", "O", "O", "O", "O", "O", "O", "O", "O", "Nb", "Nb", "Nb", "O", "O", "O", "O", "O", "O", "Nb", "Nb", "Nb", "O", "O", "O", "O", "O", "O", "O", "O", "O", "Nb", "Nb", "Nb", "O", "O", "O", "O", "O", "O", "Nb", "Nb", "Nb", "O", "O", "O", "O", "O", "O", "O", "O", "O", "Nb", "Nb", "Nb", "O", "O", "O", "Sn", "Sn", "Sn", "Sn", "Sn", "Sn", "Sn", "Sn", "Sn", "Sn", "Sn", "Sn", "Sn", "Sn", "Sn", "Sn", "Sn", "Sn", "Sn", "Sn", "Sn", "Sn", "Sn", "Sn", "Sn", "Sn", "Sn", "Sn", "Sn", "Sn", "Sn", "Sn", "Sn", "Sn", "Sn", "Sn", "Sn", "Sn", "Sn", "Sn", "Sn", "Sn", "Sn", "Sn", "Sn", "Sn", "Sn", "Sn"], "positions_angstrom": [[-9.786, -2.041, 5.5], [-5.897, 4.59, 5.5], [-15.335, -2.041, 5.5], [-9.239, -3.81, 6.123], [-5.351, 2.82, 6.123], [-14.788, -3.81, 6.123], [-10.859, 0.98, 5.635], [-5.31, 0.98, 5.635], [-14.747, -5.651, 5.635], [-8.396, 0.565, 6.574], [-2.848, 0.565, 6.574], [-13.945, 0.565, 6.574], [-9.22, 3.055, 6.653], [-3.672, 3.055, 6.653], [-13.109, -3.575, 6.653], [-10.094, -0.558, 6.728], [-4.545, -0.558, 6.728], [-15.643, -0.558, 6.728], [-6.533, 2.692, 7.504], [-0.984, 2.692, 7.504], [-10.422, -3.939, 7.504], [-6.001, -1.177, 7.614], [-2.113, 5.454, 7.614], [-11.55, -1.177, 7.614], [-8.17, 1.779, 7.975], [-2.621, 1.779, 7.975], [-12.058, -4.852, 7.975], [-8.841, -1.496, 8.11], [-4.952, 5.135, 8.11], [-14.39, -1.496, 8.11], [-10.035, 0.92, 8.455], [-4.486, 0.92, 8.455], [-13.924, -5.71, 8.455], [-7.237, 0.566, 9.093], [-1.688, 0.566, 9.093], [-12.786, 0.566, 9.093], [-7.404, -1.541, 9.238], [-3.516, 5.09, 9.238], [-12.953, -1.541, 9.238], [-8.596, 3.235, 9.247], [-3.047, 3.235, 9.247], [-12.484, -3.396, 9.247], [-9.651, -3.726, 10.282], [-5.787, 2.886, 10.31], [-15.225, -3.728, 10.319], [-10.966, 1.109, 10.166], [-5.408, 1.098, 10.173], [-14.844, -5.518, 10.182], [-5.535, -1.095, 10.294], [-1.636, 5.55, 10.284], [-11.074, -1.087, 10.29], [-8.269, -1.384, 10.998], [-4.397, 5.226, 10.987], [-13.831, -1.385, 10.972], [-9.442, 1.056, 11.289], [-3.897, 1.049, 11.252], [-13.333, -5.554, 11.284], [-10.192, -2.225, 11.495], [-6.265, 4.43, 11.499], [-15.704, -2.178, 11.498], [-6.706, 0.708, 11.786], [-1.152, 0.716, 11.766], [-12.235, 0.74, 11.744], [-7.837, 3.485, 12.175], [-2.317, 3.585, 12.181], [-11.696, -3.164, 12.185], [-8.274, 0.132, 12.5], [-2.71, 0.155, 12.528], [-13.785, 0.172, 12.53], [-8.995, -3.485, 12.882], [-5.143, 3.179, 12.953], [-14.58, -3.449, 12.954], [-9.916, -1.019, 12.884], [-4.397, -0.981, 12.867], [-15.469, -0.952, 12.863], [-7.414, -1.32, 13.903], [-3.627, 5.378, 13.92], [-12.977, -1.263, 13.719], [-9.049, 3.379, 13.542], [-3.498, 3.379, 13.563], [-12.96, -3.139, 13.567], [-8.528, 1.473, 13.989], [-2.987, 1.503, 13.865], [-12.279, -5.131, 13.991], [-4.212, 5.72, 15.998], [-2.096, 7.871, 16.6], [-6.355, 3.527, 16.337], [-8.687, 1.279, 16.255], [-12.54, 5.8, 16.377], [-14.778, 3.543, 16.556], [-6.403, 7.68, 16.448], [-4.109, 9.977, 16.47], [-8.55, 5.562, 16.04], [-10.865, 3.357, 16.424], [-13.092, 1.16, 16.004], [-15.207, -1.02, 16.543], [-4.973, 9.178, 19.211], [-1.075, 4.743, 19.305], [-7.178, 6.942, 19.247], [-9.349, 4.751, 19.188], [-11.574, 2.506, 19.217], [-13.802, 0.34, 19.238], [-3.5, 6.515, 19.253], [-16.207, 2.137, 19.318], [-5.714, 4.316, 19.161], [-7.922, 2.097, 19.286], [-11.771, 6.516, 19.207], [-13.944, 4.335, 19.256], [-4.069, 5.905, 22.203], [-1.848, 8.116, 22.203], [-6.29, 3.695, 22.203], [-8.511, 1.485, 22.203], [-12.392, 5.905, 22.203], [-14.613, 3.695, 22.203], [-6.565, 7.563, 22.203], [-4.344, 9.773, 22.203], [-8.786, 5.353, 22.203], [-11.006, 3.142, 22.203], [-13.228, 0.932, 22.203], [-15.448, -1.278, 22.203], [-4.899, 9.221, 25.136], [-1.018, 4.8, 25.136], [-7.12, 7.01, 25.136], [-9.341, 4.8, 25.136], [-11.562, 2.59, 25.136], [-13.783, 0.38, 25.136], [-3.514, 6.458, 25.136], [-16.279, 2.037, 25.136], [-5.735, 4.248, 25.136], [-7.956, 2.037, 25.136], [-11.837, 6.458, 25.136], [-14.058, 4.248, 25.136]]}, "structure_relaxed_by_DFT": {"cell_angstrom": [[-1.66, 6.631, 0.0], [-14.986, -6.631, 0.0], [0.0, 0.0, 30.636]], "elements": ["O", "O", "O", "Nb", "Nb", "Nb", "O", "O", "O", "O", "O", "O", "O", "O", "O", "Nb", "Nb", "Nb", "O", "O", "O", "O", "O", "O", "Nb", "Nb", "Nb", "O", "O", "O", "O", "O", "O", "O", "O", "O", "Nb", "Nb", "Nb", "O", "O", "O", "O", "O", "O", "Nb", "Nb", "Nb", "O", "O", "O", "O", "O", "O", "O", "O", "O", "Nb", "Nb", "Nb", "O", "O", "O", "O", "O", "O", "Nb", "Nb", "Nb", "O", "O", "O", "O", "O", "O", "O", "O", "O", "Nb", "Nb", "Nb", "O", "O", "O", "Sn", "Sn", "Sn", "Sn", "Sn", "Sn", "Sn", "Sn", "Sn", "Sn", "Sn", "Sn", "Sn", "Sn", "Sn", "Sn", "Sn", "Sn", "Sn", "Sn", "Sn", "Sn", "Sn", "Sn", "Sn", "Sn", "Sn", "Sn", "Sn", "Sn", "Sn", "Sn", "Sn", "Sn", "Sn", "Sn", "Sn", "Sn", "Sn", "Sn", "Sn", "Sn", "Sn", "Sn", "Sn", "Sn", "Sn", "Sn"], "positions_angstrom": [[-9.786, -2.041, 5.5], [-5.897, 4.59, 5.5], [-15.335, -2.041, 5.5], [-9.239, -3.81, 6.123], [-5.351, 2.82, 6.123], [-14.788, -3.81, 6.123], [-10.859, 0.98, 5.635], [-5.31, 0.98, 5.635], [-14.747, -5.651, 5.635], [-8.396, 0.565, 6.574], [-2.848, 0.565, 6.574], [-13.945, 0.565, 6.574], [-9.22, 3.055, 6.653], [-3.672, 3.055, 6.653], [-13.109, -3.575, 6.653], [-10.094, -0.558, 6.728], [-4.545, -0.558, 6.728], [-15.643, -0.558, 6.728], [-6.533, 2.692, 7.504], [-0.984, 2.692, 7.504], [-10.422, -3.939, 7.504], [-6.001, -1.177, 7.614], [-2.113, 5.454, 7.614], [-11.55, -1.177, 7.614], [-8.17, 1.779, 7.975], [-2.621, 1.779, 7.975], [-12.058, -4.852, 7.975], [-8.841, -1.496, 8.11], [-4.952, 5.135, 8.11], [-14.39, -1.496, 8.11], [-10.035, 0.92, 8.455], [-4.486, 0.92, 8.455], [-13.924, -5.71, 8.455], [-7.237, 0.566, 9.093], [-1.688, 0.566, 9.093], [-12.786, 0.566, 9.093], [-7.404, -1.541, 9.238], [-3.516, 5.09, 9.238], [-12.953, -1.541, 9.238], [-8.596, 3.235, 9.247], [-3.047, 3.235, 9.247], [-12.484, -3.396, 9.247], [-9.629, -3.714, 10.236], [-5.784, 2.894, 10.262], [-15.209, -3.724, 10.264], [-10.954, 1.109, 10.191], [-5.406, 1.093, 10.185], [-14.833, -5.525, 10.199], [-5.546, -1.095, 10.265], [-1.646, 5.547, 10.254], [-11.083, -1.085, 10.254], [-8.268, -1.389, 10.961], [-4.399, 5.214, 10.956], [-13.83, -1.399, 10.942], [-9.454, 1.034, 11.275], [-3.907, 1.024, 11.233], [-13.342, -5.584, 11.275], [-10.176, -2.221, 11.456], [-6.288, 4.405, 11.484], [-15.711, -2.202, 11.474], [-6.722, 0.719, 11.764], [-1.16, 0.716, 11.742], [-12.254, 0.742, 11.72], [-7.861, 3.503, 12.132], [-2.302, 3.557, 12.11], [-11.674, -3.175, 12.097], [-8.246, 0.121, 12.559], [-2.688, 0.113, 12.55], [-13.76, 0.123, 12.574], [-9.014, -3.47, 12.842], [-5.2, 3.176, 12.896], [-14.621, -3.458, 12.89], [-9.935, -1.004, 12.846], [-4.417, -0.978, 12.83], [-15.479, -0.967, 12.841], [-7.466, -1.294, 13.84], [-3.641, 5.349, 13.854], [-12.976, -1.304, 13.666], [-9.073, 3.396, 13.519], [-3.528, 3.378, 13.479], [-12.963, -3.225, 13.46], [-8.534, 1.497, 13.93], [-3.023, 1.491, 13.802], [-12.341, -5.131, 13.93], [-4.204, 5.732, 16.114], [-1.991, 7.989, 16.416], [-6.396, 3.57, 16.186], [-8.695, 1.297, 16.334], [-12.525, 5.818, 16.192], [-14.781, 3.601, 16.413], [-6.484, 7.636, 16.292], [-4.208, 9.916, 16.32], [-8.643, 5.538, 16.156], [-10.94, 3.264, 16.299], [-13.164, 1.127, 16.185], [-15.368, -1.144, 16.4], [-4.99, 9.167, 19.074], [-1.091, 4.774, 19.203], [-7.193, 6.961, 19.123], [-9.406, 4.747, 19.128], [-11.617, 2.512, 19.105], [-13.86, 0.338, 19.159], [-3.495, 6.53, 19.158], [-16.265, 2.105, 19.207], [-5.744, 4.31, 19.029], [-7.92, 2.114, 19.212], [-11.824, 6.494, 19.08], [-13.994, 4.343, 19.135], [-4.085, 5.911, 22.089], [-1.864, 8.122, 22.089], [-6.306, 3.701, 22.089], [-8.527, 1.491, 22.089], [-12.408, 5.911, 22.089], [-14.629, 3.701, 22.089], [-6.581, 7.569, 22.089], [-4.36, 9.779, 22.089], [-8.802, 5.359, 22.089], [-11.023, 3.149, 22.089], [-13.244, 0.938, 22.089], [-15.465, -1.272, 22.089], [-4.915, 9.227, 25.022], [-1.034, 4.806, 25.022], [-7.136, 7.017, 25.022], [-9.357, 4.806, 25.022], [-11.578, 2.596, 25.022], [-13.799, 0.386, 25.022], [-3.53, 6.464, 25.022], [-16.295, 2.044, 25.022], [-5.751, 4.254, 25.022], [-7.972, 2.044, 25.022], [-11.853, 6.464, 25.022], [-14.074, 4.254, 25.022]]}, "run_times": ["search of a film's placings with PET-MAD (132 atoms): 109 s on 16 vCPUs (AMD EPYC).", "r²SCAN+rVV10 relaxation of a slab, 5 runs (48 to 132 atoms): 108 to 561 s each on 16 vCPUs (AMD EPYC, Intel Xeon).", "r²SCAN+rVV10 levels of a slab (132 atoms): 112 s on 16 vCPUs (AMD EPYC)."]}